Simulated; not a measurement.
{"formula": "AuGeP", "space_group": "C2", "property": "piezoelectric response", "method": {"name": "r²SCAN, from the Berry phases and stresses of strained cells, the Born charges and the vibrations at Γ, at 0 K", "program": "dft", "known_error": "In our tests of r²SCAN on three crystals like wurtzite, d₃₃ was 2 to 20% from the measured one, and a soft crystal's coefficients, or those whose electrons' and atoms' parts largely cancel, can be much further off."}, "notes": ["The coefficients are the independent ones of one domain, in Voigt's notation, with x along a and y in the plane of a and b. e is for a held strain, and d for a free crystal. Both change sign in the inverted crystal.", "The values leave out spin–orbit coupling."], "caution": "Some of these results are doubtful; see the notes after them.", "structure": {"cell": {"a": 7.347, "b": 6.091, "c": 6.162, "beta": 119.51}, "sites": [["Au", "4c", 0.2456, 0, 0.2577], ["Ge", "4c", 0.1901, 0.381, 0.0845], ["P", "4c", 0.1723, 0.1295, 0.579]], "relaxed_in": "r²SCAN", "starting_structure": "a guess, made by putting other elements into another crystal's structure, and relaxing or resizing it with learned potentials"}, "values": {"largest_longitudinal_e_C_per_m2": 0.26, "largest_longitudinal_d_pC_per_N": 2.0, "largest_shear_d_pC_per_N": 4.8, "size_of_hydrostatic_d_pC_per_N": 0.2, "largest_longitudinal_g_mV_m_per_N": 9.3, "largest_thickness_coupling_k2_percent": 0.1, "largest_shear_thickness_coupling_k2_percent": 0.4, "largest_clamped_film_e31f_C_per_m2": 0.3, "largest_harvesting_figure_GPa": 0.4, "e_C_per_m2": {"e14": -0.08, "e16": 0.11, "e21": 0.06, "e22": -0.11, "e23": 0.16, "e25": -0.12, "e34": 0.15, "e36": -0.13}, "d_pC_per_N": {"d14": -0.5, "d16": 3.5, "d21": 0.1, "d22": -0.8, "d23": 0.9, "d25": -1.0, "d34": 1.4, "d36": -3.8}, "elastic_constants_GPa": {"C11": 101, "C12": 59.6, "C13": 79.2, "C22": 237, "C23": 70.9, "C33": 174, "C44": 73.5, "C55": 75.6, "C66": 29.1, "C15": -31.4, "C25": -2.1, "C35": -54.5, "C46": -13.2}}, "ground_state": {"method": "r²SCAN", "program": "dft", "energy_above_hull_meV_per_atom": 35, "magnetic_order": "none"}, "notes_on_the_results": {"notes": ["The longitudinal e is largest in size along (x, y, z) = (−0.53, −0.53, 0.66), at −0.26 C/m². Of that, 0.00 comes from the electrons with the atoms held, and −0.26 from the atoms' shifts.", "A plate's most nearly longitudinal thickness vibration has a coupling k² of up to 0.1%, with the plate's normal along (x, y, z) = (−0.58, −0.58, 0.58). Along it, the static permittivity with the cell held is 25.0, and the stiffness against stretching is 234 GPa. A shear thickness vibration's k² is up to 0.4%, with the normal along (x, y, z) = (−0.85, 0.00, 0.53). Its motion is along (x, y, z) = (0.00, 1.00, 0.00), with an e of 0.21 C/m² in size and a stiffness at zero field of 53.2 GPa. The static permittivity along that normal is 23.2.", "In a film that its substrate holds in the plane, the transverse coefficient e₃₁,f, which is the charge on its faces for a stretch in the plane, is up to 0.30 C/m² in size, with the film's normal along (x, y, z) = (−0.57, 0.48, 0.67). With that normal, e₃₁,f is −0.30 C/m² for a stretch along (x, y, z) = (0.42, 0.86, −0.27), against −0.05 for one across that. Of the −0.30, +0.17 comes from the electrons with the atoms held, and −0.47 from the atoms' shifts. The harvesting figure e₃₁,f²/ε is up to 0.40 GPa, with the normal along (x, y, z) = (−0.58, 0.48, 0.66), where the film's relative permittivity is 24.8.", "In size, the largest longitudinal d is 2.0 pC/N, along (x, y, z) = (−0.66, 0.54, 0.52). The largest voltage coefficient g of a plate with electrodes on its faces, which is d over the free crystal's permittivity, both along its normal, is 9.3 mV m/N, along (x, y, z) = (−0.71, 0.53, 0.47). The largest shear coefficient of any cut is 4.8 pC/N in size, with the field along (x, y, z) = (−0.85, 0.00, 0.53), and the shear in a plane that contains the field. The hydrostatic coefficient, which is the polarisation that an equal pressure on all sides gives, is 0.2 pC/N in size. For a field along the polar axis, in whichever sense gives the larger result, the least of the three principal strain coefficients is −0.8 pC/N. That is no further from zero than its error of 0.8 pC/N, so its sign isn't settled.", "A run warned that its k-mesh is coarse for the Berry phase, since the states at two neighbouring points overlap by only 0.70. So e and the figures that follow from it may be off, by an amount that we haven't tested.", "The remaining notes are on the crystal's structure and ground state.", "The crystal lies 35 meV per atom above another structure of this formula, one from our own calculations in space group Cc.", "In r²SCAN, a gap as narrow as this crystal's is often half the real one, or less."]}, "run_times": {"this_property": ["r²SCAN DFPT Γ-point phonons, permittivity and Born charges with their ground state (6 atoms, 175 k-points, 972-point k-mesh for the density and further k-points of its own for the field's response): 2.9 min on 16 vCPUs (AMD EPYC).", "r²SCAN single point with Berry-phase polarisation, 5 runs (6 atoms, 800 k-points): 41 to 44 s each on 4 vCPUs (AMD EPYC), summing to 3.5 min.", "r²SCAN single point with Berry-phase polarisation, 4 runs (6 atoms, 800 k-points): 19 to 31 s each on 16 vCPUs (AMD EPYC), summing to 96 s.", "Together these used 86 vCPU-minutes."]}}